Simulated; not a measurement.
{"formula": "Cu3N", "space_group": "Pm-3m", "property": "spin–orbit splittings at the band edges", "method": {"name": "r²SCAN with spin–orbit coupling", "program": "dft", "known_error": "In our tests on 11 semiconductors with no atom heavier than tellurium, r²SCAN's split-off energies were typically 5% under the measured ones (in Carrier and Wei, arXiv:cond-mat/0403409), while its gaps are usually too narrow, and its spin splittings have had only one test against measurement (Sakano et al., arXiv:1205.3005)."}, "notes": ["The bands, and so the gap, were made self-consistent with spin–orbit coupling, with no atom moved.", "The crystal has an inversion, which with time reversal keeps every level twofold, so no band's spins are split."], "caution": "The crystal's structure or ground state is in some doubt; see the notes after the results.", "values": {"r²SCAN_gap_without_the_coupling_eV": 0.23, "r²SCAN_gap_with_the_coupling_eV": 0.16, "valence_top_at": "R", "conduction_bottom_at": "M", "valence_split_off_energy_eV": 0.1, "valence_spin_splitting_meV": 0, "valence_spin_splitting_coefficient_α_eV_Å": 0, "conduction_spin_splitting_meV": 0, "conduction_spin_splitting_coefficient_α_eV_Å": 0}, "measured": ["Measured: band gap 1.75 eV.", "Measured: optical gap 1.92 eV (anti-ReO3, UV-vis absorption)."], "structure": {"cell": {"a": 3.787}, "sites": [["Cu", "3c", 0, 0.5, 0.5], ["N", "1b", 0.5, 0.5, 0.5]], "relaxed_in": "r²SCAN", "starting_structure": "a measured one from the Crystallography Open Database"}, "ground_state": {"method": "r²SCAN", "program": "dft", "energy_above_hull_meV_per_atom": 242, "magnetic_order": "none"}, "notes_on_the_results": {"notes": ["Without the coupling, the valence edge at R is a threefold level. With it, the edge there is twofold, counting spins, and a fourfold level lies 105 meV lower, which is the split-off energy. The coupling has the reverse of its sign in p orbitals, so papers often give this energy a minus sign.", "Without the coupling, the conduction edge isn't a threefold level that lies clear of the other bands, so it gets no split-off energy.", "The remaining notes are on the crystal's structure and ground state.", "Learned potentials relaxed some other structures of this formula and put them higher, and DFT didn't calculate them, so one may still be lower.", "In r²SCAN, a gap as narrow as this crystal's is often half the real one, or less."]}, "run_times": {"this_property": ["r²SCAN+SOC single point with band energies (4 atoms, 256 k-points, with a search for the band edges): 41 s on 4 vCPUs (Intel Xeon)."]}}